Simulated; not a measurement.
{"formula": "Ga2Al4O9", "space_group": "P-3c1", "property": "Seebeck coefficient against doping and temperature", "of": {"carriers": "electrons"}, "method": {"name": "Boltzmann equation at a constant relaxation time, on r²SCAN's bands with spin–orbit coupling", "program": "The DFT code and BoltzTraP2 26.3.1", "known_error": "In our only tests with gaps over 1 eV in r²SCAN, on three oxides and TiCoSb, whose gaps reach 2.2 eV, it fell short of all 14 measured coefficients, typically by a third. Our checks add no k-points between the lines that a note describes, so a value can occasionally be off by several times what they show, above all where many bands cross near an edge, as in a supercell."}, "notes": ["Each mass is that of one parabolic band with as many electrons and the same conductivity or Seebeck coefficient.", "The values without an axis are for grains of all orientations side by side.", "While one sign of carrier conducts, the coefficient depends on how the relaxation time changes with energy, and not on its length. The second set of values has scattering in proportion to the density of states, which in doped crystals missed measurements by more, nearly always falling short, and sometimes had the wrong sign.", "The highest power factor is sought among the dopings of 10¹⁷ to 10²¹ per cm³ that give the coefficient the carriers' own sign, and leave the Fermi level within 0.5 eV of the gap.", "Doping only moves the Fermi level in the static crystal's bands, which is crude at 10²¹ per cm³. Phonon drag and polarons are left out, and whether the crystal can be so doped or so heated isn't calculated.", "The remaining notes are on the crystal's structure and ground state.", "The gap in r²SCAN is typically 20 to 30% too narrow, by our tests."], "structure": {"cell": {"a": 4.835, "c": 13.152}, "sites": [["Ga", "4c", 0, 0, 0.1448], ["Al", "4d", "1/3", "2/3", 0.018], ["Al", "4d", "1/3", "2/3", 0.3142], ["O", "6f", 0.3159, 0, 0.25], ["O", "12g", 0.0275, 0.3713, 0.918]], "relaxed_in": "r²SCAN", "starting_structure": "a calculated one from the Alexandria database"}, "values": {"net_doping_per_cm3": [1e+18, 1e+19, 1e+20, 1e+21], "seebeck_coefficient_microvolt_per_K": {"300 K": [-367, -181, -52, null], "600 K": [-458, -264, -100, null], "900 K": [-512, -316, -139, null]}, "seebeck_coefficient_with_scattering_by_density_of_states_microvolt_per_K": {"300 K": [-322, -141, -30, null], "600 K": [-410, -218, -66, null], "900 K": [-462, -267, -97, null]}, "seebeck_coefficient_by_axis_microvolt_per_K": {"a": {"300 K": [-368, -181, -53, null], "600 K": [-458, -264, -100, null], "900 K": [-512, -316, -138, null]}, "c": {"300 K": [-366, -180, -50, null], "600 K": [-458, -264, null, null], "900 K": [-513, -317, -141, null]}}, "conductivity_over_relaxation_time_1e18_per_ohm_m_s": {"300 K": [0.074, 0.73, 6.9, null], "600 K": [0.071, 0.71, 6.8, null], "900 K": [0.069, 0.69, 6.6, null]}, "conductivity_over_relaxation_time_by_axis_1e18_per_ohm_m_s": {"a": {"300 K": [0.075, 0.74, 7.0, null], "600 K": [0.072, 0.72, 6.9, null], "900 K": [0.07, 0.7, 6.7, null]}, "c": {"300 K": [0.071, 0.7, 6.7, null], "600 K": [0.069, 0.69, 6.6, null], "900 K": [0.067, 0.67, 6.5, null]}}, "fermi_level_above_the_conduction_band_bottom_eV": {"300 K": [-0.04, 0.03, 0.2, null], "600 K": [-0.14, -0.02, 0.19, null], "900 K": [-0.27, -0.08, 0.17, null]}, "conductivity_mass_in_electron_masses": {"300 K": [0.38, 0.39, 0.41, null], "600 K": [0.4, 0.4, 0.42, null], "900 K": [0.41, 0.41, 0.43, null]}, "seebeck_mass_in_electron_masses": {"300 K": [0.37, 0.38, 0.38, null], "600 K": [0.38, 0.38, 0.39, null], "900 K": [0.39, 0.39, 0.39, null]}, "highest_power_factor_over_relaxation_time_1e10_W_per_m_K2_s": {"300 K": 2.5, "600 K": null, "900 K": 13}, "doping_at_that_power_factor_per_cm3": {"300 K": 2e+19, "600 K": null, "900 K": 1e+20}, "seebeck_coefficient_at_that_power_factor_microvolt_per_K": {"300 K": -128, "600 K": null, "900 K": -132}, "gap_of_these_bands_eV": 5.56}, "ground_state": {"method": "r²SCAN", "program": "dft", "energy_above_hull_meV_per_atom": 14, "magnetic_order": "none"}, "notes_on_the_results": {"notes": ["The bands have a gap of 5.56 eV, against a gap of 5.56 eV without spin–orbit coupling.", "The sums count the calculated bands' states within 1.2 eV of the band edges, with BoltzTraP2's limit on the Fermi function's argument (fd._FD_XMAX) set to 60. For the second set, our script finds the mean squared velocity at each energy in bins of 0.005 meV, on up to eight randomly shifted k-meshes.", "BoltzTraP2 interpolated the bands from 198 k-points that symmetry leaves distinct, and misses further points near the edges by about 1 meV. The crystal's lattice planes lie up to 13.2 Å apart, so each k-point near a band edge was put on a line of 12 across the zone, at right angles to those planes. As a check, the sums were repeated with lines of half as many, and with a Fourier series that is smoother from one line to the next, each time with other random shifts. That changes the given tables of Seebeck coefficients and conductivities by 5% or less, with a coefficient's size taken as at least 86 μV/K and at most 500. Any that it changes by over 5%, or doesn't give, is null, as is an axis's coefficient wherever its conductivity is. So is any mass or power factor that rests on one, or itself changes by over 10%, or whose best doping isn't settled.", "A Seebeck coefficient is also null where the Fermi level would lie over 0.5 eV beyond the gap, which wasn't calculated."]}, "run_times": {"this_property": ["r²SCAN+SOC single point with band energies, 4 runs (30 atoms, 50 k-points): from 16 s (bands at 13 k-points) to 1.9 min (bands at 133 k-points) on 16 vCPUs, summing to 3.2 min.", "BoltzTraP2, band interpolation and Boltzmann transport, 3 runs (30 atoms, 20 bands): from 83 s (198 irreducible k-points) to 1.7 min (111 irreducible k-points) on 4 vCPUs (AMD EPYC), summing to 4.7 min.", "Together these used 70 vCPU-minutes."]}}